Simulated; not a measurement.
{"formula": "Tl4Ta2S11", "space_group": "P-1", "property": "the gap in a hybrid that is tuned to an exact condition in this crystal", "method": {"name": "an optimally tuned hybrid, starting from the crystal as relaxed in r²SCAN+rVV10", "program": "Our DFT code; Quantum ESPRESSO 7.5 and the patched development version 8.0dev_s227 for the tuning; Wannier90 4.0.3", "run_in": "an optimally tuned hybrid with spin–orbit coupling", "in_general": "It is a PBE-based variant of Wing et al.'s hybrid (arXiv:2012.03278). Exact exchange has a share 1/ε∞ at long range. At short range it is tuned until removing an electron from a valence Wannier function costs its level's depth. Elements beyond Ni bring spin–orbit coupling. On 16 simple solids' measured cells, ours missed measured gaps by 0.13 eV on average, 0.4 at worst, allowing for omitted zero-point motion. Quantum ESPRESSO gives the energies, Wannier90 the function, pydefect the images' term and our DFT code the bands. Our own scripts find the share and the function's level and spread, and take spin–orbit coupling and off-mesh edges from a simpler hybrid.", "caveats": ["With r²SCAN's permittivity in place of a hybrid's, this version's gaps lay 0.1 eV under the published method's on average in 16 solids, and 0.3 eV under at most."]}, "notes": ["The crystal as relaxed in r²SCAN+rVV10 was calculated, with no atom moved, in a hybrid based on PBE whose share of exact exchange changes smoothly with the distance between electrons, from one value to another, and is half-way at 1.3 Å. That distance, set by a range parameter of 0.2 per bohr, is held fixed. Quantum ESPRESSO and Wannier90 tuned the share, and our DFT code gave the bands.", "None of the solids behind this hybrid's stated error has an element beyond Ba, so its error here may be larger."], "values": {"band_gap_by_the_optimally_tuned_hybrid_in_eV": 2.33, "excess_of_the_least_direct_gap_over_the_band_gap_by_the_optimally_tuned_hybrid_in_eV": 0.05, "tuned_share_of_exact_exchange_at_short_range_in_%": 23.7, "spread_of_the_Wannier_function_that_it's_tuned_on_in_Å²": 2.91}, "structure": {"cell": {"a": 7.716, "b": 8.872, "c": 13.251, "alpha": 73.02, "beta": 88.76, "gamma": 85.9}, "sites": [["Tl", "2i", 0.0035, 0.278, 0.3834], ["Tl", "2i", 0.2494, 0.5902, 0.9169], ["Tl", "2i", 0.2819, 0.0278, 0.9316], ["Tl", "2i", 0.4347, 0.2391, 0.522], ["Ta", "2i", 0.1644, 0.8887, 0.3105], ["Ta", "2i", 0.3824, 0.631, 0.198], ["S", "2i", 0.0295, 0.3208, 0.616], ["S", "2i", 0.0966, 0.9337, 0.7484], ["S", "2i", 0.1028, 0.5589, 0.1532], ["S", "2i", 0.1081, 0.8003, 0.1318], ["S", "2i", 0.1322, 0.1381, 0.1693], ["S", "2i", 0.2296, 0.9593, 0.4571], ["S", "2i", 0.2307, 0.5989, 0.3903], ["S", "2i", 0.3826, 0.5156, 0.685], ["S", "2i", 0.4583, 0.3467, 0.257], ["S", "2i", 0.4666, 0.8675, 0.2465], ["S", "2i", 0.4813, 0.2994, 0.9636]], "relaxed_in": "r²SCAN+rVV10", "starting_structure": "a measured one from the Crystallography Open Database"}, "notes_on_the_results": {"notes": ["At long range the share is 14.8%, the inverse of the electronic permittivity, which by perturbation theory in r²SCAN is 6.76, the mean of the principal values 6.43, 6.83 and 7.02.", "The share at short range was tuned on a Wannier function of the topmost isolated valence bands (33 per formula unit). Of the functions nearest to S, which make up 89% of the levels near the valence top, it had the highest mean level in a first trial. Its centre is at S, and its spread is 2.91 Å².", "In exact theory, taking an electron out of the highest filled level costs just that level's depth. A solid's bands are too spread out to show whether a hybrid obeys this, so it is asked of the function. In a cell of 68 atoms, with 0.25 eV added for the hole's periodic images, taking the electron out cost 0.03 eV more than the depth at a share of 22%, and 0.04 eV less than the depth at a share of 26%. A straight line through those gives the tuned share, 23.7%. An error of a tenth in the images' term would move that by 1.3 points.", "Band gap in the tuned hybrid, with spin–orbit coupling: 2.33 eV, indirect, from a point near k = (−0.15, 0.17, 0.04) to a point near k = (−0.25, 0.46, 0.46). At their nearest, the two edges' k-points lie 0.27 Å⁻¹ apart. The least direct gap is 2.38 eV, at a point near k = (0.15, −0.17, 0.03). Without the coupling the band gap is 2.39 eV. Here k is in the reciprocal axes of the conventional cell."]}, "run_times": {"this_calculation": ["Our DFT code, r²SCAN DFPT permittivity and Born charges with their ground state (34 atoms, 18 k-points, further k-points of its own for the field's response): 1.9 min on 16 vCPUs (AMD EPYC).", "pydefect, image-charge correction: 1 s on 4 vCPUs (Intel Xeon).", "Our DFT code, PBE-based global hybrid single point with band energies (34 atoms, 8 k-points, bands at 8 k-points): 5.0 min on 32 vCPUs (AMD EPYC).", "Our DFT code, range-separated hybrid single point (34 atoms, 8 k-points): 2.4 min on 32 vCPUs (AMD EPYC).", "Our DFT code, r²SCAN+SOC single point with band energies (34 atoms, 12 k-points, with a search for the band edges over many further k-points): 39 s on 16 vCPUs (Intel Xeon).", "Our DFT code, PBE-based global hybrid+SOC single point with band energies (34 atoms, 8 k-points, bands at 5 k-points): 94 min on 32 vCPUs (AMD EPYC)."]}}